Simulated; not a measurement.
{"formula": "Cu2IrO6", "space_group": "Pnnm", "property": "magnetic ground state among collinear orders", "method": {"name": "r²SCAN", "program": "dft", "known_error": "On oxides and halides that come out as metals without a U in our tests, it told rightly whether a magnet has a net moment or is an antiferromagnet in 25 of 44, and gave moments to 32 of 38 that have no magnetic order. Its competing phases and elements may have used any of our builds. Put on one zero, their energies agreed within 0.13 meV per atom in nine of ten, but about one magnetic run in fifty ended in another state."}, "notes": ["The values leave out spin–orbit coupling.", "r²SCAN binds monovalent Cu in oxides too weakly against divalent Cu and the metal, by about 0.1 eV for each Cu atom in our test against measurement. So it makes Cu₂O unstable against CuO and Cu, though the real one is stable."], "caution": "Some of these results are doubtful; see the notes after them.", "structure": {"cell": {"a": 4.377, "b": 5.331, "c": 8.04}, "sites": [["Cu", "4e", 0, 0, 0.1823], ["Ir", "2c", 0, 0.5, 0], ["O", "4g", 0.2032, 0.1645, 0], ["O", "8h", 0.2446, 0.6491, 0.164]], "relaxed_in": "r²SCAN", "starting_structure": "a calculated one from the Alexandria database"}, "values": {"magnetic_order": "none", "kind_of_order_is_decided_in_this_method": true, "net_moment_μB_per_formula_unit": 0.0}, "ground_state": {"method": "r²SCAN", "program": "dft", "energy_above_hull_meV_per_atom": 118}, "notes_on_the_results": {"notes": ["No lower state came from starting with parallel or opposed spins.", "By the formula's charges, there are holes on its Cu or its anions, which r²SCAN may spread too far. So the real crystal may have moments or a gap, as most other salts with such holes do in our calculations."]}}